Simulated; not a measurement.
{"formula": "Ca6In2NSe", "space_group": "Fm-3m", "property": "electric field gradients and quadrupole couplings", "method": {"name": "r²SCAN+rVV10", "program": "dft", "known_error": "In our tests on 74 crystals, none a known magnet or with a U, 83 quadrupole couplings lay typically 10% from the measured ones, but small ones can be far off, and in four salts with nearly degenerate d orbitals Fe's Mössbauer splittings were mostly 1.6 to 3 times too large."}, "notes": ["The gradients are for atoms at rest. Vzz is the tensor's principal value of largest size. A coupling is the size of eQVzz/h, for the isotope's tabulated quadrupole moment Q (Stone, IAEA, INDC(NDS)-0833, 2021).", "Spin–orbit coupling is left out, which can move the gradients at and beside In. In our tests it moved some heavy elements' by next to nothing, and Bi's in Bi₂Se₃ by over half.", "The gradients are those of the magnetic state, whose order, uneven filling of the orbitals or slight distortion can give a site a gradient or an asymmetry that the structure's symmetry forbids. Where it makes a site's atoms differ, the largest is given. An NQR line leaves out the hyperfine field of that order, which would split it.", "The remaining notes are on the crystal's structure and ground state.", "r²SCAN+rVV10 can choose the wrong magnetic order, or give one to a crystal that really has none."], "caution": "The crystal's structure or ground state is in some doubt; see the notes after the results.", "structure": {"cell": {"a": 10.367}, "sites": [["Ca", "24e", 0.2307, 0, 0], ["In", "8c", 0.25, 0.25, 0.25], ["N", "4a", 0, 0, 0], ["Se", "4b", 0.5, 0.5, 0.5]], "relaxed_in": "r²SCAN+rVV10", "starting_structure": "a calculated one from the Alexandria database"}, "values": {"sites": {"Ca": {"Vzz_1e21_V_per_m2": -6.41, "asymmetry": 0.0, "Vzz_axis": "along ⟨100⟩ (towards a neighbouring N)", "isotope": "43Ca", "quadrupole_coupling_size_MHz": 6.32, "highest_NQR_line_MHz": 1.35}, "In": {"Vzz_1e21_V_per_m2": 0.083, "asymmetry": 0.0, "isotope": "115In", "quadrupole_coupling_size_MHz": 1.55, "highest_NQR_line_MHz": 0.259}, "N": {"Vzz_1e21_V_per_m2": -0.119, "asymmetry": 0.0, "isotope": "14N", "quadrupole_coupling_size_MHz": 0.059, "highest_NQR_line_MHz": 0.044}, "Se": {"Vzz_1e21_V_per_m2": 0.33, "asymmetry": 0.0}}}, "ground_state": {"method": "r²SCAN+rVV10", "program": "dft", "energy_above_hull_meV_per_atom": 86, "magnetic_order": "antiferromagnetic"}, "notes_on_the_results": {"notes": ["Among the atoms of Ca, Vzz lies along 3 different directions.", "The remaining notes are on the crystal's structure and ground state.", "In its magnetic order, a distortion strains the crystal by up to 0.4% and shifts atoms by up to 0.01 Å, which is averaged out in the structure that is given.", "In r²SCAN+rVV10, a gap as narrow as this crystal's is often half the real one, or less."]}, "run_times": {"this_property": ["r²SCAN+rVV10 single point with electric field gradients (20 atoms, 108 k-points, spin-polarised): 53 s on 16 vCPUs (Intel Xeon)."]}}